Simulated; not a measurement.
{"formula": "Gd2Nb3Ge4", "space_group": "Pnma", "property": "electric field gradients and quadrupole couplings", "method": {"name": "r²SCAN", "program": "dft", "known_error": "In our tests on 74 crystals, none a known magnet or with a U, 83 quadrupole couplings lay typically 10% from the measured ones, but small ones can be far off, and in four salts with nearly degenerate d orbitals Fe's Mössbauer splittings were mostly 1.6 to 3 times too large."}, "notes": ["The gradients are for atoms at rest. Vzz is the tensor's principal value of largest size. A coupling is the size of eQVzz/h, for the isotope's tabulated quadrupole moment Q (Stone, IAEA, INDC(NDS)-0833, 2021). A site's number counts its element's sites in the structure's order.", "Spin–orbit coupling is left out, which can move the gradients at and beside Gd. In our tests it moved some heavy elements' by next to nothing, and Bi's in Bi₂Se₃ by over half.", "The gradient at Gd is less sure than the known error says: in our tests on three metals, Gd's was 0.4 to 1.6 times the measured one.", "The gradients are those of the magnetic state, whose order, uneven filling of the orbitals or slight distortion can give a site a gradient or an asymmetry that the structure's symmetry forbids. Where it makes a site's atoms differ, the largest is given. An NQR line leaves out the hyperfine field of that order, which would split it.", "The remaining notes are on the crystal's structure and ground state.", "r²SCAN can choose the wrong magnetic order in a metal."], "caution": "Some of these results are doubtful; see the notes after them.", "structure": {"cell": {"a": 7.023, "b": 13.586, "c": 7.212}, "sites": [["Gd", "8d", 0.0019, 0.0954, 0.1731], ["Nb", "4c", 0.1641, 0.25, 0.514], ["Nb", "8d", 0.1595, 0.6274, 0.3277], ["Ge", "4c", 0.0399, 0.25, 0.8773], ["Ge", "4c", 0.3049, 0.25, 0.1332], ["Ge", "8d", 0.1719, 0.0422, 0.5399]], "relaxed_in": "r²SCAN", "starting_structure": "a calculated one from the Materials Project"}, "values": {"sites": {"Gd": {"Vzz_1e21_V_per_m2": -4.76, "asymmetry": 0.77, "isotope": "155Gd", "quadrupole_coupling_size_MHz": 146, "highest_NQR_line_MHz": 79.9}, "Nb1": {"Vzz_1e21_V_per_m2": 2.65, "asymmetry": 0.9, "Vzz_axis": "at 79° to its shortest bond (to Ge)", "isotope": "93Nb", "quadrupole_coupling_size_MHz": 20.5, "highest_NQR_line_MHz": 3.19}, "Nb2": {"Vzz_1e21_V_per_m2": 3.94, "asymmetry": 0.5, "Vzz_axis": "at 50° to its shortest bond (to Ge)", "isotope": "93Nb", "quadrupole_coupling_size_MHz": 30.5, "highest_NQR_line_MHz": 4.98}, "Ge1": {"Vzz_1e21_V_per_m2": 6.66, "asymmetry": 0.02, "isotope": "73Ge", "quadrupole_coupling_size_MHz": 31.6, "highest_NQR_line_MHz": 5.26}, "Ge2": {"Vzz_1e21_V_per_m2": 10.4, "asymmetry": 0.1, "isotope": "73Ge", "quadrupole_coupling_size_MHz": 49.1, "highest_NQR_line_MHz": 8.18}, "Ge3": {"Vzz_1e21_V_per_m2": 7.58, "asymmetry": 0.61, "isotope": "73Ge", "quadrupole_coupling_size_MHz": 35.9, "highest_NQR_line_MHz": 5.8}}}, "ground_state": {"method": "r²SCAN", "program": "dft", "energy_above_hull_meV_per_atom": 0, "magnetic_order": "antiferromagnetic", "kind_of_order_is_decided_in_this_method": false}, "notes_on_the_results": {"notes": ["By Löwdin's projections, Nb1's d orbitals hold 4.32 electrons, and dxy + dx²−y² − (dxz + dyz)/2 − dz² is +0.04, with z along the axis of Vzz; Nb2's d orbitals hold 4.34 electrons, and dxy + dx²−y² − (dxz + dyz)/2 − dz² is +0.04, with z along the axis of Vzz. These counts move charge from anions to cations, so they compare only between sites with like neighbours, and to about 0.03 electron. A positive imbalance makes Vzz more positive, but uneven p orbitals, which aren't counted, often outweigh it.", "At Gd, Ge1, Ge2 and Ge3, a coarser mesh of k-points may change the gradient by up to a quarter, or by 0.04 × 10²¹ V/m² where it is small.", "Where the asymmetry is near 1, Vzz's sign and axis say little.", "The remaining notes are on the crystal's structure and ground state.", "The magnetic order is undecided, since the lowest states are too close to rank with confidence."]}, "run_times": {"this_property": ["r²SCAN single point with electric field gradients, 2 runs (36 atoms, spin-polarised): 5.6 min (72 k-points) and 8.0 min (150 k-points) on 16 vCPUs (Intel Xeon).", "r²SCAN single point (36 atoms, 144 k-points, spin-polarised): 12 min on 16 vCPUs (Intel Xeon).", "Together these used 6.8 vCPU-hours."]}}